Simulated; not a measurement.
{"formula": "CdCON2H4Cl2", "space_group": "P-1", "property": "Seebeck coefficient against doping and temperature", "of": {"carriers": "holes"}, "method": {"name": "Boltzmann equation at a constant relaxation time, on r²SCAN's bands with spin–orbit coupling and without rVV10", "program": "The DFT code and BoltzTraP2 26.3.1", "known_error": "In our only tests with gaps over 1 eV in r²SCAN, on three oxides and TiCoSb, whose gaps reach 2.2 eV, it fell short of all 14 measured coefficients, typically by a third. Our checks add no k-points between the lines that a note describes, so a value can occasionally be off by several times what they show, above all where many bands cross near an edge, as in a supercell."}, "notes": ["Each mass is that of one parabolic band with as many holes and the same conductivity or Seebeck coefficient.", "The values without an axis are for grains of all orientations side by side. In so low a symmetry the axes are the conductivity's principal ones, which are found anew at each doping and temperature.", "While one sign of carrier conducts, the coefficient depends on how the relaxation time changes with energy, and not on its length. The second set of values has scattering in proportion to the density of states, which in doped crystals missed measurements by more, nearly always falling short, and sometimes had the wrong sign.", "Doping only moves the Fermi level in the static crystal's bands, which is crude at 10²¹ per cm³. Phonon drag and polarons are left out, and whether the crystal can be so doped or so heated isn't calculated.", "The remaining notes are on the crystal's structure and ground state.", "The gap in r²SCAN+rVV10 is typically 20 to 30% too narrow, by our tests."], "caution": "Some of these results are doubtful; see the notes after them.", "values": {"net_doping_per_cm3": [1e+18, 1e+19, 1e+20, 1e+21], "seebeck_coefficient_microvolt_per_K": {"300 K": [780, 582, 383, 184], "600 K": [814, 615, 417, 215], "900 K": [829, 631, 432, 230]}, "seebeck_coefficient_with_scattering_by_density_of_states_microvolt_per_K": {"300 K": [757, 559, 361, 173], "600 K": [818, 620, 421, 223], "900 K": [844, 646, 447, 248]}, "seebeck_coefficient_by_axis_microvolt_per_K": {"best conducting": {"300 K": [773, 575, 376, 177], "600 K": [806, 608, 409, 207], "900 K": [818, 620, 421, 219]}, "second": {"300 K": [796, 598, 399, 198], "600 K": [825, 627, 428, 226], "900 K": [844, 645, 446, 246]}, "third": {"300 K": [781, 582, 384, 188], "600 K": [821, 622, 424, 223], "900 K": [838, 640, 441, 240]}}, "conductivity_over_relaxation_time_1e18_per_ohm_m_s": {"300 K": [0.0019, 0.019, 0.19, 1.7], "600 K": [0.0012, 0.012, 0.12, 1.1], "900 K": [0.00084, 0.0084, 0.084, 0.79]}, "conductivity_over_relaxation_time_by_axis_1e18_per_ohm_m_s": {"best conducting": {"300 K": [0.0034, 0.034, 0.34, 3.0], "600 K": [0.002, 0.02, 0.19, 1.8], "900 K": [0.0014, 0.014, 0.14, 1.3]}, "second": {"300 K": [0.0014, 0.014, 0.14, 1.3], "600 K": [0.00096, 0.0096, 0.096, 0.91], "900 K": [0.00074, 0.0074, 0.074, 0.7]}, "third": {"300 K": [0.0009, 0.009, 0.089, 0.79], "600 K": [0.00056, 0.0056, 0.056, 0.53], "900 K": [0.00042, 0.0042, 0.042, 0.4]}}, "fermi_level_below_the_valence_band_top_eV": {"300 K": [-0.19, -0.13, -0.07, 0.0], "600 K": [-0.42, -0.3, -0.18, -0.06], "900 K": [-0.66, -0.48, -0.3, -0.12]}, "conductivity_mass_in_electron_masses": {"300 K": [15, 15, 15, 16], "600 K": [24, 24, 24, 26], "900 K": [33, 33, 34, 36]}, "seebeck_mass_in_electron_masses": {"300 K": [9.2, 9.2, 9.1, 8.4], "600 K": [6.0, 6.0, 5.9, 5.5], "900 K": [4.5, 4.5, 4.5, 4.1]}, "highest_power_factor_over_relaxation_time_1e10_W_per_m_K2_s": {"300 K": 5.8, "600 K": 5.0, "900 K": 4.2}, "doping_at_that_power_factor_per_cm3": {"300 K": 9e+20, "600 K": 1e+21, "900 K": 1e+21}, "seebeck_coefficient_at_that_power_factor_microvolt_per_K": {"300 K": 194, "600 K": 215, "900 K": 230}, "gap_of_these_bands_eV": 4.33}, "structure": {"cell": {"a": 3.739, "b": 8.072, "c": 9.648, "alpha": 76.63, "beta": 85.81, "gamma": 83.45}, "sites": [["Cd", "2i", 0.2633, 0.3823, 0.1828], ["C", "2i", 0.3221, 0.9713, 0.3135], ["O", "2i", 0.2145, 0.1228, 0.3245], ["N", "2i", 0.2288, 0.8386, 0.4151], ["N", "2i", 0.4802, 0.0613, 0.8011], ["H", "2i", 0.0828, 0.8579, 0.5041], ["H", "2i", 0.3343, 0.7182, 0.4134], ["H", "2i", 0.3727, 0.182, 0.801], ["H", "2i", 0.3698, 0.964, 0.8697], ["Cl", "2i", 0.19, 0.695, 0.9894], ["Cl", "2i", 0.2933, 0.5015, 0.6816]], "relaxed_in": "r²SCAN+rVV10", "starting_structure": "a measured one from the Crystallography Open Database"}, "ground_state": {"method": "r²SCAN+rVV10", "program": "dft", "energy_above_hull_meV_per_atom": 11, "magnetic_order": "none"}, "notes_on_the_results": {"notes": ["The holes are so heavy that they may hop rather than move in bands, which the calculation assumes.", "The bands have a gap of 4.33 eV, against a gap of 4.33 eV without spin–orbit coupling.", "Within 0.3 eV of their top, the valence bands have maxima at the zone-boundary point k = (0.5, 0, 0) (one valley) and at the zone-boundary point k = (0.5, 0.5, 0) (one valley, 0.06 eV lower). Here k is in the reciprocal axes of the conventional cell. Valleys with a barrier of under 15 meV between them count as one. Where two bands cross, the interpolation can make the crossing look like a valley.", "The sums count the calculated bands' states within 1.2 eV of the band edges, with BoltzTraP2's limit on the Fermi function's argument (fd._FD_XMAX) set to 60. For the second set, our script finds the mean squared velocity at each energy in bins of 0.005 meV, on up to eight randomly shifted k-meshes.", "BoltzTraP2 interpolated the bands from 1,172 k-points that symmetry leaves distinct, and misses further points near the edges by about 1 meV. The crystal's lattice planes lie up to 9.4 Å apart, so each k-point near a band edge was put on a line of 16 across the zone, at right angles to those planes. As a check, the sums were repeated with lines of half as many, and with a Fourier series that is smoother from one line to the next, each time with other random shifts. That changes the given tables of Seebeck coefficients and conductivities by 2% or less, with a coefficient's size taken as at least 86 μV/K and at most 500.", "The highest power factor is sought among the dopings of 10¹⁷ to 10²¹ per cm³ that give the coefficient the carriers' own sign, and leave the Fermi level within 0.5 eV of the gap. At 600 and 900 K it is still rising at one of those limits."]}, "run_times": {"this_property": ["r²SCAN single point (22 atoms, 36 k-points): 17 s on 4 vCPUs (AMD EPYC).", "r²SCAN single point (22 atoms, 144 k-points): 12 s on 16 vCPUs (AMD EPYC).", "r²SCAN single point with band energies, 2 runs (22 atoms, 36 k-points): 7 s (bands at 29 k-points) and 14 s (bands at 131 k-points) on 16 vCPUs (AMD EPYC).", "r²SCAN+SOC single point with band energies, 3 runs (22 atoms, 36 k-points): from 20 s (bands at 74 k-points) to 47 s (bands at 102 k-points) on 16 vCPUs, summing to 99 s.", "r²SCAN+SOC single point with band energies, 4 runs (22 atoms, 36 k-points): from 2.4 min (bands at 248 k-points) to 3.8 min (bands at 247 k-points) on 16 vCPUs (Intel Xeon), summing to 13 min.", "BoltzTraP2, band interpolation and Boltzmann transport, 3 runs (22 atoms, 12 bands): from 28 s (588 irreducible k-points) to 42 s (1,172 irreducible k-points) on 4 vCPUs (AMD EPYC), summing to 1.7 min.", "BoltzTraP2, band interpolation and search for valleys (22 atoms, 12 bands, 189 irreducible k-points): 3 s on 4 vCPUs (AMD EPYC).", "Together these used 4.1 vCPU-hours."]}}